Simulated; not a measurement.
{"series": "Capture at the levels of Cl_O–v_Al in α-Al₂O₃", "what_changes": "the charge", "about": "These values are gathered from the members' own records, and the series may have further members that aren't given here. A pair of members is compared in the methods that have both. The methods disagree on it if two put it in opposite orders, each by more than any stated margin, and it's otherwise too close to tell if one is within that margin. Signs are counted likewise. A percentage is null where the mean size is within the margin. Agreement between methods doesn't show that they're right.", "quantities": [{"quantity": "the level above the valence band, in eV", "methods_and_checks": ["DFT, in supercells of 120 to 224 sites, with the screened hybrid HSE06, r²SCAN with 1/ε∞ of exact exchange (DD-r²SCAN), the middle-range hybrid HISS and plain r²SCAN. Each has its own band edges and its own curves, along the line between the two charges' minima. A small v is a vacancy. HSE06's levels passed their lab check, missing 55 measured ones, mostly in Si, Ge and GaN, by 0.13 eV on average (10% of the gap), while HISS's and r²SCAN's failed it. HSE06's differences within a host missed by 0.14 eV, nearly their own mean size, its only three in oxides were about 0.4 eV too shallow, and no gate oxide or silicon nitride was checked."], "members": [{"member": "(+3/+2)", "note": "Its own record has further notes. It's outside the gap in r²SCAN. The search for starts, in HSE06 or r²SCAN, met a state well under its own lowest Cl_O–v_Al(+3), at this charge or another, in which the host had rearranged further or another defect had formed. That state wasn't taken as a start. The search for starts, in HSE06 or r²SCAN, met a state well under its own lowest Cl_O–v_Al(+2), at this charge or another, in which the host had rearranged further or another defect had formed. That state wasn't taken as a start.", "HSE06": 0.47, "DD-r²SCAN": 1.5, "HISS": 0.94}, {"member": "(+2/+1)", "note": "Its own record has further notes. The search for starts, in HSE06 or r²SCAN, met a state well under its own lowest Cl_O–v_Al(+2), at this charge or another, in which the host had rearranged further or another defect had formed. That state wasn't taken as a start.", "HSE06": 0.96, "DD-r²SCAN": 2.02, "HISS": 1.47}, {"member": "(+1/0)", "note": "Its own record has further notes.", "HSE06": 1.32, "DD-r²SCAN": 2.37, "HISS": 1.83, "r²SCAN": 0.72}, {"member": "(-1/-2)", "HSE06": 2.06, "DD-r²SCAN": 3.15, "HISS": 2.6, "r²SCAN": 1.41}], "agreement": {"margin": 0.03, "all methods": {"on_each_member's_sign": {"agree": 4, "disagree": 0}, "on_each_pair's_order": {"agree": 6, "disagree": 0}}, "DD-r²SCAN against HSE06": {"on_each_member's_sign": {"agree": 4, "disagree": 0}, "on_each_pair's_order": {"agree": 6, "disagree": 0}, "mean_difference": 1.06, "mean_absolute_difference_as_percent_of_the_mean_size": 87.9, "mean_absolute_difference_in_changes_between_members_as_percent_of_their_mean_size": 3.7}, "HISS against HSE06": {"on_each_member's_sign": {"agree": 4, "disagree": 0}, "on_each_pair's_order": {"agree": 6, "disagree": 0}, "mean_difference": 0.508, "mean_absolute_difference_as_percent_of_the_mean_size": 42.2, "mean_absolute_difference_in_changes_between_members_as_percent_of_their_mean_size": 4.1}, "r²SCAN against HSE06": {"on_each_member's_sign": {"disagree": 0}, "on_each_pair's_order": {"disagree": 0}, "mean_difference": -0.625, "mean_absolute_difference_as_percent_of_the_mean_size": 37.0, "mean_absolute_difference_in_changes_between_members_as_percent_of_their_mean_size": 6.8}}}, {"quantity": "the mean of the two charges' relaxation energies, in eV", "methods_and_checks": ["DFT, in supercells of 120 to 224 sites, with the screened hybrid HSE06, r²SCAN with 1/ε∞ of exact exchange (DD-r²SCAN), the middle-range hybrid HISS and plain r²SCAN. Each has its own band edges and its own curves, along the line between the two charges' minima. A small v is a vacancy. These missed their lab check: 20 in HSE06, mostly in GaN, were too large by 0.17 eV on average (53% of their mean), as an offset and not a factor, though changes within a host were good to 28%."], "members": [{"member": "(+3/+2)", "note": "Its own record has further notes. In HSE06, DD-r²SCAN and HISS Cl_O–v_Al(+2) changes its electronic state on the way to the conduction band, probably as its remaining hole hops to the carrier's atom.", "HSE06": 1.18, "DD-r²SCAN": 1.56, "HISS": 1.54}, {"member": "(+2/+1)", "note": "Its own record has further notes.", "HSE06": 1.19, "DD-r²SCAN": 1.5, "HISS": 1.49}, {"member": "(+1/0)", "note": "Its own record has further notes.", "HSE06": 1.28, "DD-r²SCAN": 1.51, "HISS": 1.51, "r²SCAN": 1.02}, {"member": "(-1/-2)", "HSE06": 1.28, "DD-r²SCAN": 1.57, "HISS": 1.56, "r²SCAN": 0.78}], "agreement": {"margin": 0.03, "all methods": {"on_each_member's_sign": {"agree": 4, "disagree": 0}}, "DD-r²SCAN against HSE06": {"on_each_member's_sign": {"agree": 4, "disagree": 0}, "on_each_pair's_order": {"too_close_to_tell": 4}, "mean_difference": 0.303, "mean_absolute_difference_as_percent_of_the_mean_size": 24.5, "mean_absolute_difference_in_changes_between_members_as_percent_of_their_mean_size": 120.5}, "HISS against HSE06": {"on_each_member's_sign": {"agree": 4, "disagree": 0}, "on_each_pair's_order": {"disagree": 0, "too_close_to_tell": 5}, "mean_difference": 0.293, "mean_absolute_difference_as_percent_of_the_mean_size": 23.7, "mean_absolute_difference_in_changes_between_members_as_percent_of_their_mean_size": 105.1}, "r²SCAN against HSE06": {"on_each_member's_sign": {"disagree": 0}, "on_each_pair's_order": {"agree": 0, "disagree": 0}, "mean_difference": -0.38, "mean_absolute_difference_as_percent_of_the_mean_size": 29.7, "mean_absolute_difference_in_changes_between_members_as_percent_of_their_mean_size": null}}}, {"quantity": "the classical barrier to capturing a hole, in eV, where the level is in the gap and the curves give one under 2.5", "methods_and_checks": ["DFT, in supercells of 120 to 224 sites, with the screened hybrid HSE06, r²SCAN with 1/ε∞ of exact exchange (DD-r²SCAN), the middle-range hybrid HISS and plain r²SCAN. Each has its own band edges and its own curves, along the line between the two charges' minima. A small v is a vacancy. These missed their lab check: half of 16 in HSE06 were 0.12 to 2.3 eV where the measured activation energy is under 0.09, so a high one doesn't show that the real capture is slow."], "members": [{"member": "(+3/+2)", "note": "Its own record has further notes.", "DD-r²SCAN": 0.0, "HISS": 0.06}, {"member": "(+2/+1)", "note": "Its own record has further notes. DD-r²SCAN's rests on an extended curve.", "HSE06": 0.01, "DD-r²SCAN": 0.06, "HISS": 0.0}, {"member": "(+1/0)", "note": "Its own record has further notes. HSE06's, DD-r²SCAN's and HISS's rest on an extended curve.", "HSE06": 0.02, "HISS": 0.03, "r²SCAN": 0.0}, {"member": "(-1/-2)", "note": "HSE06's is 0.2 to 0.4, by where the extension begins. DD-r²SCAN's and HISS's rest on an extended curve."}]}]}